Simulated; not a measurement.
{"material": "Eu on Ga₂AsP(110)", "family": "semiconductors under one contact", "design": {"semiconductor": "Ga2AsP", "face": "(110)", "contact": "Eu"}, "name": "Eu on Ga₂AsP(110)", "semiconductor": "Ga2AsP", "semiconductor_face": "(110)", "contact": "Eu", "contact_structure": "bcc", "contact_space_group": "Im-3m", "spin": "collinear, started from parallel moments", "terminating_element": null, "segregated_element": null, "method": "Periodic cells of alternating semiconductor and contact, each with two interfaces and its own orientation of the contact, which takes the strain. The learned potential PET-MAD chose each cell's endings and arrangement. Our DFT code then relaxed all but the semiconductor's middle in r²SCAN (PAW, 480 eV). A barrier joins r²SCAN's Fermi level to the bulk's HSE06 band edges through the electrostatic potential in that middle, with spin–orbit coupling in the valence edge. It and the interface energy are means of the cell's two interfaces. The interface energy is against the bulk semiconductor and the strained contact, whose strain energy is r²SCAN's, at the chemical potentials given, which are in the middle of any range that is left free, and against the pure element for any added atoms. What any stress in that crystal adds to their difference is taken out. The comparison with measurements doesn't test that strain energy. The interface energy with no reservoir has each cell at the potentials that favour it least, of those that the two crystals allow with the difference between the two mixed elements held as given. A relaxation has settled once its forces are under 0.12 eV/Å and the next step promises under 0.03 eV, or once they are under 0.35 eV/Å and two steps have gained under 0.03 eV.", "check_against_measurements": {"summary": "The calculated electron barriers were compared with 84 published values, for cleanly laid metals and a few silicides on 16 semiconductors, and their difference between two semiconductors under one contact was 0.42 eV off (root mean square), or 0.38 eV without two partly finished cases. Diamond, SiC, GaN and ZnO were then set aside, as their barriers had been 0.6 to 1.2 eV off in separate checks of changing the contact, and on the other eleven it was 0.30 eV off, against 0.58 eV for predicting none, with barriers that were 0.16 eV too low on average, and nearly 0.4 eV on ZnS, ZnTe and CdTe. The difference between two contacts on one III–V crystal was worse than predicting none, and so was that between two nitrides or other such compounds on Si or Ge. On Ge, counting a later comparison, six of the seven contacts that were calculated under 0.35 eV measure 0.49 to 0.60. The ordered alloys, InAs, GaSb, AlSb, AlP, BP, BAs, BeTe, CdSe, the polar faces of CdS, compound contacts on any of these but Si and Ge, hole barriers, interface energies and the effect of changing the face are unchecked.", "properties": {"electron barrier": {"bar": "missed, with an error in a change of 0.42 eV, against a bar of 0.40 and 1.50 for predicting no change, once two partly finished cases are counted", "least_change_taken_as_resolved": "0.45 eV"}}, "failed": {"a barrier's change between two contacts on one III–V crystal": "an error in a change of 0.22 eV, against a bar of 0.40 and 0.17 for predicting no change", "a barrier's change between two nitrides or other such compounds on Si or Ge": "an error in a change of 0.36 eV, against a bar of 0.40 and 0.26 for predicting no change"}}, "notes": ["arsenic's chemical potential is against its layers as r²SCAN relaxed them, which lie much further apart than in grey arsenic", "every interface is clean and at 0 K; the search lets the outer 3 to 4 Å of each crystal mix, which for a reactive metal can take up most or all of the contact, as that may be only 11 Å thick", "the search is short and can miss the lowest arrangement, and the barriers have no image lowering or band bending", "the k-mesh is shifted to leave out the zone's centre, so states at a band's very edge aren't sampled; a negative barrier means that the Fermi level lies in the band, and its size is rough", "VASP supplied the band edges' small steps from the k-mesh to the true extrema, and the spin–orbit shift", "the learned potential was given Sr in place of Eu", "the two mixed elements' chemical potentials differ as the energies of formation of GaAs and GaP do, or as nearly as the contact allows", "Ga₂AsP is an ordered crystal, which stands for the alloy with equal parts"], "caution": "Some of these results are doubtful; see the notes after them.", "electron_barrier_eV": 0.93, "hole_barrier_eV": 0.87, "hse06_band_gap_eV": 1.81, "interface_energy_J_per_m2": -2.48, "interface_energy_with_no_reservoir_J_per_m2": -2.32, "values_are": "means over the cells", "cells_without_a_result": 0, "barrier_standard_error_eV": 0.14, "barrier_standard_error_is": "from the 0.14 eV by which such a contact's cells usually scatter", "chemical_potentials_against_the_elements_eV": {"Ga": -0.44, "As": -0.44, "P": -0.59, "Eu": 0.0}, "cells": [{"contact_face": "(110)", "contact_strains_percent": [2.1, 2.0], "area_angstrom2": 87.4, "formula": "As29Eu31Ga53P28", "electron_barrier_eV": 0.93, "hole_barrier_eV": 0.87, "interface_energy_J_per_m2": -2.48, "depth_of_the_deepest_atom_whose_bonding_differs_from_the_bulks_angstrom": 3.9, "k_mesh": [4, 2, 1], "largest_force_eV_per_angstrom": 0.085, "relaxation_settled": true, "thickest_mixed_layer_angstrom": 4.8, "contact_atoms": 31, "contact_atoms_over_3.6_angstrom_from_the_semiconductors": 5, "structure_from_the_learned_potential": {"lattice_angstrom": [[7.861, 0.0, 0.0], [0.0, 11.122, 0.0], [-3.096, 5.348, 42.316]], "species": ["As", "P", "P", "As", "P", "P", "Ga", "Eu", "Eu", "Eu", "Eu", "Eu", "As", "Ga", "Eu", "Ga", "As", "Ga", "As", "Ga", "Ga", "Ga", "P", "P", "Ga", "Ga", "P", "Ga", "P", "Ga", "Ga", "Ga", "Ga", "Ga", "As", "As", "As", "As", "Ga", "P", "Ga", "P", "Ga", "P", "Ga", "P", "As", "Ga", "As", "Ga", "As", "Ga", "As", "Ga", "Ga", "P", "Ga", "P", "Ga", "P", "Ga", "P", "As", "Ga", "As", "Ga", "As", "Ga", "As", "Ga", "Ga", "P", "Ga", "P", "Ga", "P", "Ga", "P", "As", "Ga", "As", "Ga", "As", "Ga", "As", "Ga", "Ga", "P", "Ga", "P", "Ga", "P", "Ga", "P", "As", "As", "As", "Ga", "Ga", "As", "Ga", "Ga", "Ga", "Ga", "Ga", "Ga", "P", "P", "P", "Ga", "Eu", "Ga", "P", "Eu", "Eu", "Eu", "Eu", "Eu", "As", "Eu", "As", "As", "As", "Eu", "Eu", "Eu", "Eu", "Eu", "Eu", "Eu", "Eu", "Eu", "Eu", "Eu", "Eu", "Eu", "Eu", "Eu", "Eu", "Eu", "Eu"], "cartesian_positions_angstrom": [[3.687, 7.615, -17.278], [2.003, 3.12, -16.573], [7.815, 10.365, -16.687], [5.927, 2.75, -16.144], [5.912, 0.354, -16.263], [7.4, 6.184, -15.729], [0.141, 3.926, -15.347], [3.925, 4.744, -14.952], [1.602, 0.825, -14.586], [1.668, 8.298, -14.992], [5.663, 8.73, -14.964], [5.684, 1.233, -13.113], [0.415, 3.119, -12.977], [3.838, 7.08, -12.979], [7.392, 6.129, -12.62], [3.576, 10.112, -12.459], [7.742, 9.612, -12.224], [2.751, 2.386, -12.102], [4.383, 4.476, -11.922], [2.011, 8.33, -11.644], [5.484, 8.62, -11.584], [6.66, 3.595, -11.044], [2.068, 1.438, -9.953], [6.042, 1.496, -9.938], [3.973, 11.071, -10.085], [0.106, 11.17, -10.055], [1.795, 6.845, -9.801], [3.881, 5.656, -9.814], [5.795, 7.084, -9.726], [7.622, 5.482, -9.623], [1.991, 2.689, -7.903], [1.936, 8.29, -7.882], [5.91, 2.678, -7.819], [5.9, 8.383, -7.789], [0.02, 9.788, -7.982], [3.921, 9.765, -7.957], [3.947, 4.141, -7.897], [0.007, 4.124, -7.688], [7.871, 0.033, -5.931], [5.902, 6.966, -5.887], [7.882, 5.657, -5.823], [5.879, 1.341, -5.884], [3.901, 0.018, -5.926], [1.99, 6.968, -5.902], [3.943, 5.59, -5.912], [1.963, 1.387, -5.908], [7.861, 9.732, -3.931], [5.896, 8.293, -3.931], [7.861, 4.171, -3.931], [5.896, 2.732, -3.931], [3.93, 9.732, -3.931], [1.965, 8.293, -3.931], [3.93, 4.171, -3.931], [1.965, 2.732, -3.931], [7.861, 0.049, -1.965], [5.896, 6.951, -1.965], [7.861, 5.61, -1.965], [5.896, 1.39, -1.965], [3.93, 0.049, -1.965], [1.965, 6.951, -1.965], [3.93, 5.61, -1.965], [1.965, 1.39, -1.965], [7.861, 9.732, 0.0], [5.896, 8.293, 0.0], [7.861, 4.171, 0.0], [5.896, 2.732, 0.0], [3.93, 9.732, 0.0], [1.965, 8.293, 0.0], [3.93, 4.171, 0.0], [1.965, 2.732, 0.0], [7.861, 0.049, 1.965], [5.896, 6.951, 1.965], [7.861, 5.61, 1.965], [5.896, 1.39, 1.965], [3.93, 0.049, 1.965], [1.965, 6.951, 1.965], [3.93, 5.61, 1.965], [1.965, 1.39, 1.965], [7.861, 9.732, 3.931], [5.896, 8.293, 3.931], [7.861, 4.171, 3.931], [5.896, 2.732, 3.931], [3.93, 9.732, 3.931], [1.965, 8.293, 3.931], [3.93, 4.171, 3.931], [1.965, 2.732, 3.931], [7.919, 0.042, 5.881], [5.848, 6.979, 5.903], [7.812, 5.649, 5.876], [5.915, 1.3, 5.795], [3.92, 0.008, 5.926], [1.946, 6.964, 5.911], [3.904, 5.587, 5.899], [1.992, 1.405, 5.972], [7.801, 4.129, 7.807], [3.969, 4.095, 7.836], [0.005, 9.827, 7.941], [2.097, 8.354, 7.831], [5.873, 8.406, 7.796], [3.947, 9.942, 8.074], [5.884, 2.536, 7.764], [1.92, 2.73, 8.006], [7.201, 0.72, 9.419], [4.746, 1.425, 9.9], [0.226, 5.683, 9.721], [4.391, 5.385, 9.847], [2.211, 6.898, 9.784], [6.177, 7.048, 9.772], [1.277, 1.814, 10.269], [7.415, 3.528, 10.629], [0.397, 9.239, 11.015], [4.932, 3.409, 11.424], [5.898, 11.019, 11.456], [4.15, 8.738, 10.924], [2.378, 5.159, 12.299], [3.288, 1.148, 12.796], [6.29, 5.745, 12.703], [7.28, 1.89, 13.328], [1.098, 10.405, 14.278], [5.961, 9.743, 14.093], [4.07, 7.378, 13.998], [0.547, 4.518, 14.67], [5.083, 1.315, 15.548], [1.377, 7.398, 15.404], [5.228, 6.992, 16.827], [3.192, 10.455, 16.642], [2.739, 3.328, 16.504], [-0.467, 10.858, 17.124], [6.69, 3.46, 16.952], [2.407, 8.862, 20.212], [6.291, 8.911, 20.475], [4.694, 1.384, 20.056], [4.167, 5.217, 20.166], [0.827, 1.476, 20.561], [0.274, 5.41, 20.064], [2.658, 10.916, 24.055], [-1.5, 10.963, 24.203], [6.468, 3.614, 23.367], [4.749, 7.151, 23.933], [2.564, 3.747, 23.569], [0.84, 7.275, 23.883]]}, "structure_relaxed_in_r2scan": {"lattice_angstrom": [[7.861, 0.0, 0.0], [0.0, 11.122, 0.0], [-3.234, 5.29, 40.469]], "species": ["As", "P", "P", "As", "P", "P", "Ga", "Eu", "Eu", "Eu", "Eu", "Eu", "As", "Ga", "Eu", "Ga", "As", "Ga", "As", "Ga", "Ga", "Ga", "P", "P", "Ga", "Ga", "P", "Ga", "P", "Ga", "Ga", "Ga", "Ga", "Ga", "As", "As", "As", "As", "Ga", "P", "Ga", "P", "Ga", "P", "Ga", "P", "As", "Ga", "As", "Ga", "As", "Ga", "As", "Ga", "Ga", "P", "Ga", "P", "Ga", "P", "Ga", "P", "As", "Ga", "As", "Ga", "As", "Ga", "As", "Ga", "Ga", "P", "Ga", "P", "Ga", "P", "Ga", "P", "As", "Ga", "As", "Ga", "As", "Ga", "As", "Ga", "Ga", "P", "Ga", "P", "Ga", "P", "Ga", "P", "As", "As", "As", "Ga", "Ga", "As", "Ga", "Ga", "Ga", "Ga", "Ga", "Ga", "P", "P", "P", "Ga", "Eu", "Ga", "P", "Eu", "Eu", "Eu", "Eu", "Eu", "As", "Eu", "As", "As", "As", "Eu", "Eu", "Eu", "Eu", "Eu", "Eu", "Eu", "Eu", "Eu", "Eu", "Eu", "Eu", "Eu", "Eu", "Eu", "Eu", "Eu", "Eu"], "cartesian_positions_angstrom": [[3.837, 7.866, -17.302], [1.592, 2.941, -16.456], [8.023, 10.096, -16.536], [5.269, 3.5, -15.975], [6.28, 0.189, -15.901], [8.071, 6.309, -15.422], [-0.272, 3.96, -15.281], [2.864, 4.603, -14.437], [1.174, 0.722, -14.38], [2.055, 8.437, -14.885], [5.971, 8.71, -14.802], [5.428, 1.539, -13.362], [0.231, 3.155, -12.954], [4.119, 7.018, -13.024], [7.422, 6.158, -12.532], [3.696, 10.046, -12.467], [7.873, 9.597, -12.218], [2.626, 2.355, -12.077], [4.323, 4.481, -11.866], [2.11, 8.259, -11.694], [5.622, 8.655, -11.598], [6.553, 3.588, -11.026], [2.047, 1.433, -9.926], [6.007, 1.471, -9.958], [3.951, 11.083, -10.127], [0.088, 11.164, -10.083], [1.8, 6.826, -9.816], [3.885, 5.669, -9.776], [5.817, 7.085, -9.737], [7.616, 5.45, -9.622], [1.993, 2.699, -7.892], [1.933, 8.29, -7.907], [5.918, 2.642, -7.834], [5.902, 8.389, -7.801], [0.02, 9.799, -7.983], [3.914, 9.772, -7.979], [3.966, 4.135, -7.877], [0.006, 4.106, -7.68], [7.878, 0.037, -5.935], [5.899, 6.973, -5.888], [7.876, 5.658, -5.834], [5.881, 1.333, -5.876], [3.902, 0.011, -5.938], [1.986, 6.972, -5.909], [3.941, 5.597, -5.912], [1.97, 1.388, -5.901], [7.861, 9.732, -3.931], [5.896, 8.293, -3.931], [7.861, 4.171, -3.931], [5.896, 2.732, -3.931], [3.93, 9.732, -3.931], [1.965, 8.293, -3.931], [3.93, 4.171, -3.931], [1.965, 2.732, -3.931], [7.861, 0.049, -1.965], [5.896, 6.951, -1.965], [7.861, 5.61, -1.965], [5.896, 1.39, -1.965], [3.93, 0.049, -1.965], [1.965, 6.951, -1.965], [3.93, 5.61, -1.965], [1.965, 1.39, -1.965], [7.861, 9.732, 0.0], [5.896, 8.293, 0.0], [7.861, 4.171, 0.0], [5.896, 2.732, 0.0], [3.93, 9.732, 0.0], [1.965, 8.293, 0.0], [3.93, 4.171, 0.0], [1.965, 2.732, 0.0], [7.861, 0.049, 1.965], [5.896, 6.951, 1.965], [7.861, 5.61, 1.965], [5.896, 1.39, 1.965], [3.93, 0.049, 1.965], [1.965, 6.951, 1.965], [3.93, 5.61, 1.965], [1.965, 1.39, 1.965], [7.861, 9.732, 3.931], [5.896, 8.293, 3.931], [7.861, 4.171, 3.931], [5.896, 2.732, 3.931], [3.93, 9.732, 3.931], [1.965, 8.293, 3.931], [3.93, 4.171, 3.931], [1.965, 2.732, 3.931], [7.913, 0.053, 5.908], [5.881, 6.97, 5.895], [7.846, 5.641, 5.869], [5.917, 1.347, 5.85], [3.929, 0.038, 5.922], [1.963, 6.968, 5.914], [3.922, 5.589, 5.926], [1.99, 1.424, 5.98], [7.826, 4.163, 7.787], [3.999, 4.106, 7.889], [0.025, 9.848, 7.992], [2.077, 8.344, 7.862], [5.912, 8.405, 7.789], [3.964, 9.904, 8.029], [5.934, 2.548, 7.888], [1.93, 2.742, 8.051], [7.185, 0.742, 9.534], [4.507, 1.292, 9.839], [0.166, 5.647, 9.73], [4.322, 5.44, 9.912], [2.153, 6.906, 9.826], [6.145, 7.074, 9.777], [1.288, 1.86, 10.334], [7.462, 3.566, 10.934], [0.388, 9.141, 11.116], [4.862, 3.385, 11.486], [5.895, 11.008, 11.459], [4.134, 8.746, 10.81], [2.244, 5.122, 12.308], [3.31, 0.994, 12.709], [6.266, 5.862, 12.569], [7.193, 1.826, 13.386], [1.105, 10.524, 14.179], [6.076, 9.573, 13.941], [3.897, 7.454, 13.732], [0.282, 4.571, 14.728], [5.069, 1.065, 15.541], [1.217, 7.429, 15.105], [5.482, 6.669, 16.165], [3.346, 9.914, 16.216], [2.663, 3.062, 16.082], [-0.351, 10.671, 16.877], [6.625, 3.247, 16.947], [2.279, 8.967, 19.723], [6.192, 8.567, 19.816], [4.595, 1.125, 19.138], [4.307, 5.265, 19.087], [0.725, 1.426, 19.894], [0.52, 5.632, 19.048], [2.783, 11.147, 22.944], [-1.343, 10.866, 22.695], [6.38, 3.649, 21.656], [4.132, 7.108, 22.574], [2.616, 3.848, 21.99], [0.545, 6.749, 22.987]]}}], "notes_on_the_results": {"notes": ["in cell 1 the two interfaces together are rich in the semiconductor's anions, as the search could choose among a face's endings and add atoms; a real contact with fewer to draw on could have another barrier", "a thin film of so reactive a metal may not keep the strain whose energy is taken out of the interface energy, and that strain energy is worth about 0.01 J/m², or under 1% of the interface energy", "in its cell the two crystals have mixed, so the interface isn't abrupt: the barrier there is that of the mixed layer found, and not of the contact's own crystal and face, and the interface energy includes the heat of that reaction, as far as this thin cell and short search let it go", "the search could add or remove atoms at the chemical potentials given, as if from a reservoir, and the interface energy includes what that gained; had the two crystals been their only source, with pure elements left over or the alloy's proportions shifted, the same cells would give −2.32 J/m², or less if those elements reacted in turn", "in cell 1 the thin contact has sheared, changed its structure or lost its order, as most atoms in its middle have left its crystal's sites, and the interface energy includes what that gained", "the learned potential has this contact's own cell up to 8% from r²SCAN's, so its choice of cells is less sure", "the learned potential has no spin; in r²SCAN the moments were started parallel, and some may have turned over; no other start was tried, though another order may lie lower, and the real crystal may be antiferromagnetic or nonmagnetic"]}, "run_times": ["structure search with the learned potential PET-MAD (141 atoms): 493 s on 16 vCPUs (Intel Xeon).", "r²SCAN relaxation in our DFT code (141 atoms): 2,869 s on 16 vCPUs (AMD EPYC).", "r²SCAN single point in our DFT code (141 atoms): 1,057 s on 60 vCPUs (AMD EPYC).", "r²SCAN relaxation of the bulk contact, strained and unstrained, in our DFT code (1 atoms): 33 s on 4 vCPUs (AMD EPYC)."]}